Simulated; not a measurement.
{"formula": "La3AgSiS7", "space_group": "P6_3", "property": "point defect", "of": {"defect": "Si on S's site", "site": ["S", "6c", 0.0868, 0.2637, 0.5243]}, "method": {"name": "r²SCAN supercell at one k-point, searched from several starting structures in PBEsol, corrected for its size, and set against HSE06's band edges", "program": "VASP 6.6.1, with our DFT code for the band edges and the permittivity, and pydefect 0.10.1 for the correction"}, "notes": ["The remaining notes are on the crystal's structure and ground state.", "r²SCAN puts Cu's and Ag's filled d levels too high, so such a compound's gap is typically 0.6 to 1.1 eV too narrow, and can close."], "caution": "Some of these results are doubtful; see the notes after them.", "structure": {"cell": {"a": 10.497, "c": 5.817}, "sites": [["Ag", "2a", 0, 0, 0], ["La", "6c", 0.121, 0.3596, 0.0363], ["Si", "2b", "1/3", "2/3", 0.6251], ["S", "2b", "1/3", "2/3", 0.2638], ["S", "6c", 0.0868, 0.2637, 0.5243], ["S", "6c", 0.1194, 0.5935, 0.7659]], "relaxed_in": "r²SCAN", "starting_structure": "a measured one from the Crystallography Open Database"}, "values": {"host_band_gap_eV": 2.8, "stable_charges": [3, 2, 0, -1, -2], "further_charges_may_be_stable": true, "transition_levels": [{"charges": "+3/+2", "above_valence_band_eV": 0.6, "below_conduction_band_eV": 2.2}, {"charges": "+2/0", "above_valence_band_eV": 1.54, "below_conduction_band_eV": 1.26}, {"charges": "0/-1", "above_valence_band_eV": 2.01, "below_conduction_band_eV": 0.79}, {"charges": "-1/-2", "above_valence_band_eV": 2.38, "below_conduction_band_eV": 0.42}], "formation_energy_with_fermi_level_at_valence_band_top_eV": {"+4": -0.26, "+3": -0.4, "+2": 0.19, "+1": 1.79, "0": 3.27, "-1": 5.27, "-2": 7.65}, "formation_energy_with_fermi_level_in_mid_gap_eV": 2.99, "growth_for_these_energies": {"favours_the_defect": "most", "chemical_potentials_from_elements_at_0_K_eV": {"Si": 0.0, "S": -1.39}, "in_equilibrium_with": ["elemental Ag", "elemental Si", "solid La₂S₃ from the Materials Project"]}, "opposite_growth": {"chemical_potentials_from_elements_at_0_K_eV": {"Si": -2.74, "S": 0.0}, "in_equilibrium_with": ["solid AgS₂ (structure by analogy)", "solid LaS₂ from the Materials Project"], "adds_to_formation_energy_eV": 4.13}, "unpaired_electrons": {"+3": 1, "+2": 0, "0": 0, "-1": 1, "-2": 0}, "capture_of_a_carrier": {"charge_before": 0, "captures": "hole", "zero_phonon_line_eV": 1.48, "relaxation_energy_eV": 0.43, "mean_phonon_energy_meV": 25, "huang_rhys_factor": 17.3, "classical_barrier_to_nonradiative_capture_eV": 0.64, "emission_peak_if_radiative_eV": 1.05, "emission_width_at_300_K_eV": 0.36}}, "ground_state": {"method": "r²SCAN", "program": "our DFT code", "energy_above_hull_meV_per_atom": 0, "magnetic_order": "none"}, "notes_on_the_results": {"notes": ["Charges from +4 to −2 were calculated, in a supercell of 48 atoms whose images lie 10.5 Å apart. There, at one mean-value k-point, away from Γ, VASP relaxed 23 defect structures with PBEsol, and then, with r²SCAN, the best at each charge that the defect held. A relaxation stops, often at its first step in the second functional, once it is predicted to gain under 4 meV more in the first or 8 meV in the second, and that gain is counted. One that runs out of steps may have up to 50 meV left. The size correction (after Kumagai and Oba) uses a static permittivity of 14.9 to 15.6 by axis. Of three sites it is on the one that is lowest at a charge of −2, by 0.01 and 0.13 eV in PBEsol. Its other charges were started only there, and on another site its levels may differ.", "Aligned by the mean electrostatic potential, HSE06's valence-band top lies 0.38 eV below r²SCAN's, and its conduction-band bottom 0.16 eV above r²SCAN's, whose gap is 2.26 eV with the supercell's settings. Unless it is said below, a deep level stays put while those edges move, so its depth changes by that edge's shift.", "The level (+2/0) takes more than one electron at once, but there the charge +1 lies 0.06 eV higher, so near that a negative U isn't shown.", "At a charge of −2, it has 1 Ag at 2.44 Å and 4 La at 2.93 to 3.03 Å, where S had 1 Ag at 2.45 Å and 4 La at 2.97 to 3.11 Å. At a charge of −1, with one unpaired electron and 42% of the atoms' spin on one Si, it has 1 Ag at 2.44 Å and 4 La at 2.98 to 3.08 Å, where S had 1 Ag at 2.45 Å and 4 La at 2.97 to 3.11 Å. At a charge of 0, it has 1 S at 2.33 Å, 1 Ag at 2.49 Å and 4 La at 3.05 to 3.20 Å, where S had 1 Ag at 2.45 Å and 4 La at 2.97 to 3.11 Å, and lies 0.4 Å off the site, and one S atom has moved 0.8 Å towards the defect's site. At a charge of +2, it has 2 S at 2.29 to 2.36 Å, 1 Ag at 2.47 Å and 2 La at 2.85 to 3.07 Å, where S had 1 Ag at 2.45 Å and 4 La at 2.97 to 3.11 Å (of which 2 La are now 3.52 to 4.04 Å away), and lies 1.1 Å off the site. At a charge of +3, with one unpaired electron and 55% of the atoms' spin on one Si and one La, it has 2 S at 2.21 to 2.30 Å, 1 Ag at 2.48 Å and 2 La at 2.94 to 3.04 Å, where S had 1 Ag at 2.45 Å and 4 La at 2.97 to 3.11 Å (of which 2 La are now 3.76 to 4.15 Å away), and lies 1.2 Å off the site.", "At a charge of 0 the defect can capture a hole from the valence-band top, which frees 1.48 eV. The atoms then move, by 4.4 amu^½ Å in mass-weighted distance, and give 0.43 eV to phonons, so the emission peaks at 1.05 eV. Of that relaxation, 0.16 eV is the correction for the cell's size, mostly for the ions' polarisation beyond it. The motion and its forces are only those within the cell. By the forces that set off that motion, the phonons' mean energy is 25 meV, and so the Huang–Rhys factor is 17. That makes the band 0.24 eV wide at half its height in the cold, and 0.36 eV at 300 K. The two states' parabolas cross 0.64 eV up, which is the classical barrier to capture without light. Any error in HSE06's gap passes into these energies. This capture is at the level (+1/0), 1.48 eV above the valence-band top and 1.32 eV below the conduction-band bottom. That isn't among the levels above, since the state at a charge of +1 misses being stable by 0.06 eV where it comes nearest. In that state, with one unpaired electron and 43% of the atoms' spin on one Si, it has 1 S at 2.30 Å, 1 Ag at 2.49 Å and 1 La at 3.03 Å, where S had 1 Ag at 2.45 Å and 4 La at 2.97 to 3.11 Å (of which 3 La are now 3.17 to 3.25 Å away), and lies 0.4 Å off the site, and one S atom has moved 0.8 Å towards the defect's site. Stiff modes rule the phonons' mean energy, so the Huang–Rhys factor is a lower bound. In our tests in GaN, this method's emission peaks were 0.15 to 0.9 eV too low.", "Much of the conduction-band bottom lies on La, whose 4f levels r²SCAN misplaces, so the defect's levels are less sure than usual.", "With the Fermi level less than 0.13 eV above the valence-band top its energy is below zero, so it would form until it had pushed the Fermi level back.", "The size correction reaches 1.8 eV, so the energy at a charge of +4 is less sure. Only the nearest neighbours are listed, so longer bonds may be left out. HSE06 often makes so wide a gap too narrow, by a few tenths of an eV or, in the widest, by over 2 eV, so levels may lie further from one edge or both than is given, and one just inside the true gap may be missed. The edges' error also passes into the formation energies of charged states, and of those with a shallow or localised carrier."], "on_the_method": {"known_error": "This sort of defect wasn't checked systematically, but donors' levels deeper than 0.1 eV were 0.4 eV from measured ones on average, and anion vacancies' 0.6 eV; formation energies were 0.5 eV off for Schottky and Frenkel pairs, nearly all in halides, and a like calculation of neutral oxygen vacancies was 0.8 eV off."}}, "run_times": {"this_property": ["Our DFT code, r²SCAN single point (24 atoms, 36 k-points): 22 s on 4 vCPUs (AMD EPYC).", "Our DFT code, HSE06 single point with band energies (24 atoms, 36 k-points, bands at 2 k-points): 3.0 min on 32 vCPUs (AMD EPYC).", "Our DFT code, r²SCAN single point with band energies (24 atoms, 45 k-points, bands at 4 k-points): 31 s on 4 vCPUs (AMD EPYC).", "Our DFT code, r²SCAN DFPT Γ-point phonons, permittivity and Born charges with their ground state (24 atoms, 45 k-points, further k-points of its own for the field's response): 2.6 min on 16 vCPUs (AMD EPYC).", "pydefect, finite-size charge corrections, 28 runs: 2 to 3 s each on 4 vCPUs (AMD EPYC), summing to 62 s.", "Its runs, timed or not, include those on the perfect crystal, and any on an element, but not those behind its hull of competing phases."]}}